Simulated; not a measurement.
{"compound": "Ti(C11H21Si2)(C5H4SiMe3)Cl2", "formula": "C19H34Cl2Si3Ti", "g_per_mol": 465.5, "ligands_with_charges_guessed_from_their_bond_lengths": {"C11H21Si2": "C[Si](C)(C)c1cc[c-]([Si](C)(C)C)c1, bound by 5 C", "C5H4SiMe3": "C[Si](C)(C)c1cc[cH-]c1, bound by 5 C", "Cl": "[Cl-], bound by 1 Cl"}, "crystal": "The start is a measured structure (at 150 K, Perdih, 2011, doi:10.1107/S1600536811046228; COD 2232663). As it's used here, it's in P2_1/c and is made of molecules, with 4 C19H34Cl2Si3Ti in a primitive cell.", "method": "Plane-wave PAW DFT in VASP 6.6.1, at 520 eV, without spin–orbit coupling. rev-vdW-DF2 relaxed the crystal, with its cell and in its starting symmetry unless a mode at Γ proved clearly unstable, and the free molecule. r²SCAN-D4, r²SCAN+rVV10 and, in all but the dearest crystals, PBE0-D4 are single points on those structures. The compound is taken to stay this crystal and to evaporate whole: melting, other crystal forms, the loss of a ligand and decomposition weren't calculated, so a value doesn't show that it can be sublimed. Each molecule is in a cube that keeps it over 9 Å from its images, with a dipole correction. The crystal's k-mesh is 2×2×1 for its energies, in a primitive cell of 10.2×13.2×18.4 Å, and repeats over at least 10.5 Å for its relaxation. PBE0's exact exchange is cut off at 7 Å in both phases. No larger or smaller molecule was tried in the vapour. Its vibrations weren't calculated, so it has no vapour pressure, and the crystal's stability is untested.", "known_errors": ["In a check against measurements, rev-vdW-DF2 met our marks for enthalpies and temperatures, but missed our mark for changes between like compounds. They're mostly halides, carbonyls, cyclopentadienyls and β-diketonates, with no amide or alkoxide. Some vibrations, single points and gases' shapes were redone after its first scores.", "On 69 measured crystals the enthalpy's mean error was 13% in rev-vdW-DF2, 13% in r²SCAN-D4, 19% in r²SCAN+rVV10 and 11% in PBE0-D4, with biases of +8%, +3%, +17% and +3%. Part of that is the measurements', as two of one compound differ by 13% on average, in the 39 that have several. In rev-vdW-DF2 the change between 92 like pairs was off by 14 kJ/mol (81% of its mean size), with the right sign in 40 of the 53 changes of 10 kJ/mol or more.", "On 29, the kelvins at which a measured pressure is reached were off by 8%, 12%, 8% and 12%, in that order of methods, and the pressures by a mean 1.0, 1.6, 1.0 and 1.7 powers of ten. For the 16 metal-organics, hypothetical packings included, log10 of the calculated pressure over the measured one averaged +1.2, +1.9, +0.1 and +2.4, and 9 M(acac)3's entropies of sublimation were 12 to 20% too high, which r²SCAN+rVV10's high enthalpies offset.", "Hypothetical packings were off by 24% in 25 enthalpies and 15% in 6 temperatures, in rev-vdW-DF2. The worst temperature, ZrBr4's, was off by -44%.", "A second DFT program, our DFT code, repeated 44 early crystals' static energies on the same structures. It differed by a mean 1.5% in r²SCAN+rVV10, but was always lower in rev-vdW-DF2: by 4 to 7% for compounds with carbon, and by up to 18% for halides.", "In small crystals, 680 eV (six tested) or finer grids (five) moved the static energies by 0.6% at most. Another 3 Å on the least vacuum and the mesh's least repeat (eleven) moved them by up to 0.3%, or 2% in SbI3. A larger cell for the vibrations moved six crystals' entropies by up to 1.6%, and their lowest optical modes by up to 7%, but in 39 whose first cell had forces of over 0.04 eV/Å it moved the entropy by up to 6%, and in 17 of those a low mode by 10 to 58%. ", "For a random 30 early molecules of over 35 atoms, a longer search of the gas's shapes, from another seed, gained at most 0.6 kJ/mol (0.3% of the static energy). "], "spin": {"net_unpaired_electrons": "0", "about": "The lowest that was found in r²SCAN, for the molecule in its starting shape. It's held in both phases, with the crystal's molecules parallel.", "others_in_kJ_per_mol_above_it": {"2": 201}}, "sublimation": [{"change": "Ti(C11H21Si2)(C5H4SiMe3)Cl2, crystal → Ti(C11H21Si2)(C5H4SiMe3)Cl2, gas", "static_energy_kJ_per_mol": {"rev-vdW-DF2": 155.6, "r²SCAN-D4": 133.6, "r²SCAN+rVV10": 153.5, "PBE0-D4": 135.3, "range": "22.0 kJ/mol, 15% of their mean size"}, "enthalpy_at_298_K_kJ_per_mol_guessed_as_2RT_less": {"rev-vdW-DF2": 150.6, "r²SCAN-D4": 128.6, "r²SCAN+rVV10": 148.6, "PBE0-D4": 130.3, "range": "22.0 kJ/mol, 16% of their mean size"}}], "parts_of_the_first_static_energy_kJ_per_mol": {"parting_the_rigid_molecules_in_rev-vdW-DF2": 166.6, "their_relaxing_in_the_gas_in_rev-vdW-DF2": -11.0, "the_D4_term_of_r²SCAN-D4": 89.2, "the_D4_term_of_PBE0-D4": 143.0}, "in_rev-vdW-DF2": {"mean_bonds_Å": {"measured": {"Ti–Cl": 2.363, "Ti–C": 2.401}, "relaxed_crystal": {"Ti–Cl": 2.363, "Ti–C": 2.406}, "gas": {"Ti–Cl": 2.34, "Ti–C": 2.409}}, "crystal": {"density_g_per_cm3": 1.294, "short_contacts_between_molecules_Å": {"H···H": 2.12, "C···H": 2.72, "Cl···H": 2.77, "Ti···C": 4.37}, "space_group": "P2_1/c", "hall_symbol": "-P 2ybc", "cell_Å_and_degrees": [10.194, 18.44, 13.201, 90.0, 105.582, 90.0], "fractional_sites": "Ti 0.9199 0.7337 0.4185; Cl 0.7091 0.7478 0.4576; Cl 0.0127 0.6555 0.5625; Si 0.7026 0.5523 0.3520; Si 0.7753 0.9250 0.3340; Si 0.3044 0.7704 0.4479; C 0.7663 0.5224 0.4923; C 0.5221 0.5852 0.3262; C 0.7116 0.4750 0.2606; C 0.8600 0.0030 0.2845; C 0.6507 0.8790 0.2211; C 0.6884 0.9574 0.4345; C 0.3269 0.7701 0.3106; C 0.3405 0.6782 0.5090; C 0.4206 0.8388 0.5324; C 0.8762 0.7248 0.2338; C 0.9956 0.6835 0.2811; C 0.7649 0.6894 0.2569; C 0.9553 0.6232 0.3316; C 0.9561 0.8467 0.5137; C 0.0813 0.8099 0.5395; C 0.0283 0.8372 0.3650; C 0.8118 0.6260 0.3184; C 0.9195 0.8637 0.4035; C 0.1279 0.8017 0.4469; H 0.7681 0.5680 0.5463; H 0.8704 0.5004 0.5084; H 0.6992 0.4796 0.5086; H 0.4721 0.5895 0.2414; H 0.5186 0.6386 0.3625; H 0.4623 0.5470 0.3603; H 0.6792 0.4927 0.1777; H 0.6452 0.4298 0.2705; H 0.8164 0.4538 0.2766; H 0.9174 0.9836 0.2300; H 0.9320 0.0309 0.3504; H 0.7849 0.0432 0.2423; H 0.5967 0.8350 0.2494; H 0.7000 0.8559 0.1636; H 0.5740 0.9184 0.1787; H 0.5997 0.9915 0.3977; H 0.7587 0.9901 0.4958; H 0.6524 0.9114 0.4730; H 0.2625 0.8106 0.2589; H 0.3055 0.7163 0.2731; H 0.4342 0.7826 0.3153; H 0.2761 0.6366 0.4597; H 0.3205 0.6764 0.5870; H 0.4481 0.6637 0.5185; H 0.5282 0.8238 0.5434; H 0.4004 0.8412 0.6103; H 0.4044 0.8935 0.4975; H 0.8717 0.7728 0.1852; H 0.0984 0.6958 0.2775; H 0.6599 0.7083 0.2332; H 0.0240 0.5823 0.3760; H 0.8944 0.8583 0.5675; H 0.1332 0.7884 0.6165; H 0.0347 0.8428 0.2841"}, "gas": {"Ti(C11H21Si2)(C5H4SiMe3)Cl2": {"search": "The learned potential OrbMol-v2 relaxed 32 shaken starts, with any groups turned, and no other isomer tried. DFT relaxed the shape that it has in the crystal's start, and the potential's lowest. The second ended lower, by 1.1 kJ/mol. One ring was then turned halfway to its next atom and it was relaxed again, which gained under 0.3 kJ/mol, if anything.", "ligand_atoms_at_bonding_distance": "Ti has 10 C and 2 Cl", "dipole_D": 4.28, "structure_Å": "Ti -0.049 0.217 0.133; Cl -0.429 0.613 2.406; Cl -0.055 2.460 -0.539; Si 3.142 2.157 1.270; Si -2.137 -2.572 1.810; Si -1.005 -0.371 -3.578; C 3.615 3.298 -0.146; C 2.062 3.055 2.509; C 4.693 1.536 2.143; C -3.014 -4.056 1.048; C -0.550 -3.166 2.626; C -3.243 -1.745 3.079; C -0.568 -2.100 -4.184; C 0.371 0.837 -4.004; C -2.594 0.206 -4.404; C 1.547 -1.535 0.204; C 1.652 -0.917 -1.078; C 1.989 -0.597 1.165; C 2.133 0.394 -0.882; C -2.450 -0.060 0.276; C -2.179 0.460 -0.999; C -1.232 -1.606 -0.866; C 2.340 0.622 0.516; C -1.854 -1.363 0.390; C -1.386 -0.479 -1.736; H 4.286 2.800 -0.864; H 4.140 4.187 0.239; H 2.720 3.641 -0.688; H 1.788 2.408 3.356; H 1.130 3.409 2.044; H 2.611 3.926 2.905; H 5.253 2.374 2.589; H 5.366 1.011 1.446; H 4.439 0.836 2.955; H -3.244 -4.815 1.814; H -2.391 -4.538 0.277; H -3.961 -3.757 0.572; H 0.040 -2.323 3.016; H 0.081 -3.752 1.939; H -0.803 -3.825 3.472; H -3.474 -2.444 3.899; H -4.199 -1.427 2.632; H -2.753 -0.860 3.511; H -1.382 -2.811 -3.973; H 0.351 -2.496 -3.723; H -0.406 -2.090 -5.274; H 0.236 1.795 -3.477; H 0.363 1.037 -5.088; H 1.367 0.446 -3.748; H -2.480 0.230 -5.499; H -2.866 1.221 -4.075; H -3.435 -0.463 -4.163; H 1.211 -2.548 0.404; H 1.410 -1.379 -2.032; H 2.008 -0.767 2.239; H 2.283 1.135 -1.663; H -2.981 0.459 1.071; H -2.478 1.443 -1.353; H -0.709 -2.524 -1.133"}}}, "run_times": ["r²SCAN single point on a molecule, to choose its spin, in VASP, 2 runs (59 atoms): 122 to 224 s each on 16 vCPUs (AMD EPYC).", "rev-vdW-DF2 relaxation of a crystal and its cell in VASP (236 atoms): 2,524 s on 32 vCPUs (AMD EPYC).", "single points on a crystal, up to r²SCAN+rVV10, in VASP (236 atoms): 1,897 s on 32 vCPUs (AMD EPYC).", "single points on a crystal, up to PBE0, in VASP (236 atoms): 11,563 s on 32 vCPUs (AMD EPYC).", "rev-vdW-DF2 single point on a molecule in its crystal's shape, in VASP (59 atoms): 545 s on 16 vCPUs (AMD EPYC).", "a search of a molecule's shapes, with the learned potential OrbMol-v2 (59 atoms): 315 s on 8 vCPUs (Intel Xeon).", "rev-vdW-DF2 relaxation of a molecule in VASP, 3 runs (59 atoms): 1,819 to 3,619 s each on 16 vCPUs (AMD EPYC, Intel Xeon).", "single points on a molecule, up to r²SCAN+rVV10, in VASP (59 atoms): 511 s on 16 vCPUs (Intel Xeon).", "single points on a molecule, up to PBE0, in VASP (59 atoms): 1,315 s on 16 vCPUs (AMD EPYC)."]}